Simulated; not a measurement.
{"formula": "Sr4BiAsO", "space_group": "I4mm", "property": "Seebeck coefficient against doping and temperature", "of": {"carriers": "holes"}, "method": {"name": "Boltzmann equation at a constant relaxation time, on r²SCAN's bands with spin–orbit coupling and without rVV10", "program": "The DFT code and BoltzTraP2 26.3.1", "known_error": "In our only tests with gaps over 1 eV in r²SCAN, on three oxides and TiCoSb, whose gaps reach 2.2 eV, it fell short of all 14 measured coefficients, typically by a third. Our checks add no k-points between the lines that a note describes, so a value can occasionally be off by several times what they show, above all where many bands cross near an edge, as in a supercell."}, "notes": ["Each mass is that of one parabolic band with as many holes and the same conductivity or Seebeck coefficient.", "While one sign of carrier conducts, the coefficient depends on how the relaxation time changes with energy, and not on its length. The second set of values has scattering in proportion to the density of states, which in doped crystals missed measurements by more, nearly always falling short, and sometimes had the wrong sign.", "The highest power factor is sought among the dopings of 10¹⁷ to 10²¹ per cm³ that give the coefficient the carriers' own sign, and leave the Fermi level within 0.5 eV of the gap.", "Doping only moves the Fermi level in the static crystal's bands, which is crude at 10²¹ per cm³. Phonon drag and polarons are left out, and whether the crystal can be so doped or so heated isn't calculated.", "The remaining notes are on the crystal's structure and ground state.", "Without spin–orbit coupling, the gap in r²SCAN+rVV10 of a compound of Pb, Bi or Po can be far wider than the real one, as it is in PbTe and Bi₂Te₃.", "With spin–orbit coupling a gap in r²SCAN+rVV10 is usually too narrow, so it needn't be nearer the real one than the gap without."], "caution": "Some of these results are doubtful; see the notes after them.", "structure": {"cell": {"a": 4.888, "c": 17.271}, "sites": [["Sr", "2a", 0, 0, 0], ["Sr", "2a", 0, 0, 0.3514], ["Sr", "4b", 0, 0.5, 0.1586], ["Bi", "2a", 0, 0, 0.8036], ["As", "2a", 0, 0, 0.5315], ["O", "2a", 0, 0, 0.143]], "relaxed_in": "r²SCAN+rVV10", "starting_structure": "a calculated one, made by putting other elements into a structure from the Materials Project or the Crystallography Open Database and relaxing it with the learned potential PET-OMat"}, "values": {"net_doping_per_cm3": [1e+18, 1e+19, 1e+20, 1e+21], "seebeck_coefficient_microvolt_per_K": {"300 K": [449, 253, 76, 26], "600 K": [522, 324, 138, 50], "900 K": [566, 378, 190, 73]}, "seebeck_coefficient_with_scattering_by_density_of_states_microvolt_per_K": {"300 K": [414, 222, 51, -6], "600 K": [484, 287, 96, -14], "900 K": [506, 327, 133, -10]}, "seebeck_coefficient_by_axis_microvolt_per_K": {"a": {"300 K": [449, 253, 76, 24], "600 K": [521, 324, 137, 47], "900 K": [565, 376, 187, 70]}, "c": {"300 K": [429, 239, 111, 60], "600 K": [601, 408, 255, 100], "900 K": [647, 516, 329, 124]}}, "conductivity_over_relaxation_time_1e18_per_ohm_m_s": {"300 K": [0.075, 0.73, 6.2, 27], "600 K": [0.061, 0.61, 5.3, 26], "900 K": [0.05, 0.49, 4.4, 24]}, "conductivity_over_relaxation_time_by_axis_1e18_per_ohm_m_s": {"a": {"300 K": [0.11, 1.1, 9.2, 38], "600 K": [0.091, 0.9, 7.8, 37], "900 K": [0.074, 0.73, 6.5, 34]}, "c": {"300 K": [0.0015, 0.014, 0.11, 5.2], "600 K": [0.0014, 0.014, 0.16, 4.7], "900 K": [0.0021, 0.02, 0.23, 4.1]}}, "undoped_seebeck_coefficient_microvolt_per_K": {"600 K": -123, "900 K": -108}, "undoped_seebeck_coefficient_with_scattering_by_density_of_states_microvolt_per_K": {"600 K": -559, "900 K": -366}, "undoped_seebeck_coefficient_by_axis_microvolt_per_K": {"a": {"600 K": -70, "900 K": -74}, "c": {"600 K": -926, "900 K": -603}}, "undoped_conductivity_over_relaxation_time_1e18_per_ohm_m_s": {"600 K": 0.00014, "900 K": 0.0074}, "undoped_conductivity_over_relaxation_time_by_axis_1e18_per_ohm_m_s": {"a": {"600 K": 0.0002, "900 K": 0.01}, "c": {"600 K": 2.7e-05, "900 K": 0.0014}}, "undoped_carriers_of_each_sign_per_cm3": {"600 K": 1000000000000000.0, "900 K": 6.2e+16}, "fermi_level_below_the_valence_band_top_eV": {"300 K": [-0.07, -0.01, 0.09, 0.38], "600 K": [-0.2, -0.08, 0.07, 0.37], "900 K": [-0.35, -0.17, 0.03, 0.34]}, "conductivity_mass_in_electron_masses": {"300 K": [0.38, 0.38, 0.46, 1.0], "600 K": [0.46, 0.47, 0.53, 1.1], "900 K": [0.57, 0.57, 0.64, 1.2]}, "seebeck_mass_in_electron_masses": {"300 K": [0.71, 0.69, 0.57, 0.87], "600 K": [0.62, 0.62, 0.59, 0.84], "900 K": [0.63, 0.63, 0.63, 0.84]}, "highest_power_factor_over_relaxation_time_1e10_W_per_m_K2_s": {"300 K": 5.6, "600 K": 10, "900 K": 16}, "doping_at_that_power_factor_per_cm3": {"300 K": 3e+19, "600 K": 6e+19, "900 K": 1e+20}, "seebeck_coefficient_at_that_power_factor_microvolt_per_K": {"300 K": 168, "600 K": 172, "900 K": 162}, "gap_of_these_bands_eV": 1.06}, "ground_state": {"method": "r²SCAN+rVV10", "program": "dft", "energy_above_hull_meV_per_atom": 0, "magnetic_order": "none"}, "notes_on_the_results": {"notes": ["The bands have a gap of 1.06 eV, against a gap of 1.45 eV without spin–orbit coupling.", "Within 0.3 eV of their top, the valence bands have maxima at Γ (one valley) and at Γ (one valley, 0.28 eV lower).", "The sums count the calculated bands' states within 1.2 eV of the band edges, with BoltzTraP2's limit on the Fermi function's argument (fd._FD_XMAX) set to 60. For the second set, our script finds the mean squared velocity at each energy in bins of 0.005 meV, on up to eight randomly shifted k-meshes.", "BoltzTraP2 interpolated the bands from 197 k-points that symmetry leaves distinct, and misses further points near the edges by about 1 meV. The crystal's lattice planes lie up to 8.6 Å apart, so each k-point near a band edge was put on a line of 12 across the zone, at right angles to those planes. As a check, the sums were repeated with lines of half as many, and with a Fourier series that is smoother from one line to the next, each time with other random shifts. That changes the given tables of Seebeck coefficients and conductivities by 1% or less, with a coefficient's size taken as at least 86 μV/K and at most 500.", "At 900 K and light doping, the undoped crystal's own electrons and holes shrink the second set's values. Those values then hang on the gap.", "The undoped values hang on the gap, and the coefficient above all on the assumption that electrons and holes have the same relaxation time. At 600 and 900 K they hold only for a perfect crystal, since a real one's defects can outnumber so few carriers. At 300 K so few carriers cross the gap that they aren't given.", "The values without an axis are for grains of all orientations side by side. It can conduct under 5% as well along c as it does at best, so the coefficient there is of little use, and a few carriers of the other sign can set it."]}, "run_times": {"this_property": ["r²SCAN single point, 2 runs (7 atoms): 7 s (75 k-points) and 8 s (243 k-points) on 4 vCPUs (AMD EPYC).", "r²SCAN single point with band energies, 4 runs (7 atoms, 75 k-points): from 7 s (bands at 6 k-points) to 12 s (bands at 50 k-points) on 4 vCPUs (AMD EPYC), summing to 36 s.", "r²SCAN+SOC single point with band energies, 3 runs (7 atoms, 75 k-points): from 19 s (bands at 30 k-points) to 29 s (bands at 40 k-points) on 16 vCPUs (Intel Xeon), summing to 74 s.", "r²SCAN+SOC single point with band energies (7 atoms, 75 k-points, bands at 102 k-points): 92 s on 4 vCPUs (Intel Xeon).", "BoltzTraP2, band interpolation and Boltzmann transport, 3 runs (7 atoms, 18 bands): from 18 s to 18 s (both of those: 197 irreducible k-points) on 4 vCPUs (Intel Xeon), summing to 54 s.", "BoltzTraP2, band interpolation and search for valleys (7 atoms, 18 bands, 101 irreducible k-points): 3 s on 4 vCPUs (AMD EPYC).", "Together these used 33 vCPU-minutes."]}}